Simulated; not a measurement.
{"formula": "ZnS", "space_group": "P6_3mc", "property": "point defect", "of": {"defect": "F on S's site", "site": ["S", "2b", "1/3", "2/3", 0.8438]}, "method": {"name": "DD-RSH-CAM supercell at one k-point, with the atoms held where r²SCAN left them after a search in PBEsol, and corrected for its size", "program": "VASP 6.6.1, with our DFT code for the band gap and the permittivities, and pydefect 0.10.1 for the correction", "known_error": "Seventeen donors' levels were 0.19 eV from measured ones on average, but the six deeper than 0.1 eV were 0.4 off and the worst 1.7."}, "notes": ["VASP then ran DD-RSH-CAM on four of the defect's structures and on the perfect cell, with the atoms held. Those are the states that were stable in r²SCAN or might become so, and the hybrid hasn't tested any other charge. The valence-band top is the perfect cell's highest level, moved by r²SCAN's step from its k-point to the true top, and the gap of 4.1 eV is DD-RSH-CAM's by our DFT code. DD-RSH-CAM's share of exact exchange falls from 100% at short range to 18% at long range, which is the inverse of the crystal's electronic permittivity, and is half way between at 0.4 Å.", "Only the nearest neighbours are listed, so longer bonds may be left out.", "The remaining notes are on the crystal's structure and ground state.", "The gap in r²SCAN is typically 20 to 30% too narrow, by our tests."], "caution": "Some of these results are doubtful; see the notes after them.", "structure": {"cell": {"a": 3.81, "c": 24.913}, "sites": [["Zn", "2a", 0, 0, 0], ["Zn", "2b", "1/3", "2/3", 0.1249], ["Zn", "2b", "1/3", "2/3", 0.3751], ["Zn", "2b", "1/3", "2/3", 0.75], ["S", "2a", 0, 0, 0.0937], ["S", "2b", "1/3", "2/3", 0.2186], ["S", "2b", "1/3", "2/3", 0.4688], ["S", "2b", "1/3", "2/3", 0.8438]], "relaxed_in": "r²SCAN", "starting_structure": "a measured one from the Crystallography Open Database"}, "values": {"host_band_gap_eV": 4.1, "stable_charges": [1, -1], "transition_levels": [{"charges": "+1/-1", "above_valence_band_eV": 3.09, "below_conduction_band_eV": 1.01}]}, "ground_state": {"method": "r²SCAN", "program": "our DFT code", "energy_above_hull_meV_per_atom": 0, "magnetic_order": "none"}, "notes_on_the_results": {"notes": ["Charges from +1 to −1 were calculated, in a supercell of 112 atoms whose images lie 10.1 Å apart. There, at one mean-value k-point, away from Γ, VASP relaxed twelve defect structures with PBEsol, and then, with r²SCAN, the best at each charge that the defect held. A relaxation stops, often at its first step in the second functional, once it is predicted to gain under 4 meV more in the first or 8 meV in the second, and that gain is counted. One that runs out of steps may have up to 50 meV left. The size correction (after Kumagai and Oba) uses a static permittivity of 8.5 to 8.6 by axis. Of three sites it is on the one that is lowest at a charge of +1, by 0.02 and 0.05 eV in PBEsol. Its other charges were started only there, and on another site its levels may differ. Of the four sites that S has, only three were calculated.", "As the Fermi level rises through the gap, the defect's charge goes from +1 to −1. (+1/−1) lies 3.09 eV above the valence-band top and 1.01 eV below the conduction-band bottom. It takes more than one electron at once (negative U), and there the charge 0 lies 0.17 eV higher.", "Counting from the valence-band top, the study from r²SCAN's energies, in HSE06's gap of 3.4 eV, has (+1/−1) at 2.55 eV. That puts (+1/−1) 0.84 eV below HSE06's conduction-band bottom.", "At a charge of +1, it has 2 Zn at 2.07 to 2.10 Å, where S had 4 Zn at 2.33 Å (of which 2 Zn are now 2.75 to 3.11 Å away), and lies 0.4 Å off the site. At a charge of −1, it has 2 Zn at 1.98 Å, where S had 4 Zn at 2.33 Å (of which 2 Zn are now 2.69 to 2.78 Å away), and lies 1.0 Å off the site, and 2 Zn atoms have moved 0.7 Å towards the defect's site.", "Another form of this crystal is 1 meV per atom lower, so this one may be unstable to a distortion that this supercell can't hold."]}, "run_times": {"this_property": ["Our DFT code, r²SCAN DFPT permittivity and Born charges with their ground state (16 atoms, 98 k-points, further k-points of its own for the field's response): 71 s on 16 vCPUs (Intel Xeon).", "Our DFT code, RPA@r²SCAN dielectric matrix at one q-point with its ground state (16 atoms, 4 k-points, 1,307 empty bands, 150 eV screening cutoff): 30 s on 16 vCPUs (AMD EPYC).", "Our DFT code, DD-RSH-CAM single point (16 atoms, 36 k-points): 65 s on 16 vCPUs (AMD EPYC).", "Our DFT code, r²SCAN single point (16 atoms, 36 k-points): 8 s on 4 vCPUs (Intel Xeon 6975P-C).", "Our DFT code, HSE06 single point (16 atoms, 36 k-points): 28 s on 16 vCPUs (AMD EPYC).", "Our DFT code, r²SCAN single point with band energies (16 atoms, 128 k-points, bands at 4 k-points): 19 s on 4 vCPUs (Intel Xeon 6975P-C).", "Our DFT code, r²SCAN DFPT Γ-point phonons, permittivity and Born charges with their ground state (16 atoms, 98 k-points, further k-points of its own for the field's response): 97 s on 16 vCPUs (AMD EPYC).", "pydefect, finite-size charge corrections, 21 runs: 2 to 4 s each on 4 vCPUs, summing to 65 s.", "Its runs, timed or not, include those on the perfect crystal, and the semilocal search for the defect's structures."]}}